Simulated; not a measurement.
{"formula": "TlHP2O7", "space_group": "P2_1/c", "property": "refractive index and optical absorption", "method": {"name": "r²SCAN by independent particles, moved to HSE06's gap, without excitons, local fields, phonons or spin–orbit coupling", "program": "dft", "known_error": "In our tests on 54 crystals with direct gaps over 1.2 eV, it missed the refractive index measured below the gap by 3% on average, while Abbe numbers were about a quarter too high, and absorption near the edge was often only half the measured."}, "notes": ["If p, d or f levels of Tl form a band edge, spin–orbit coupling mixes them, which can brighten a weak or forbidden transition, though not one that parity forbids, and can shrink the spread between polarisations.", "The onsets share the error of HSE06's gap. In our tests on 150 semiconductors to which it gave 1 to 4 eV, HSE06 missed the measured gap by 0.3 eV on average, and was up to about 1 eV too narrow in ionic ones.", "The remaining notes are on the crystal's structure and ground state.", "The gap in r²SCAN is typically 20 to 30% too narrow, by our tests."], "structure": {"cell": {"a": 7.278, "b": 9.026, "c": 9.928, "beta": 119.35}, "sites": [["Tl", "4e", 0.0246, 0.2074, -0.0011], ["H", "4e", 0.444, 0.5558, 0.7892], ["P", "4e", 0.0606, 0.0067, 0.7358], ["P", "4e", 0.442, 0.6415, 0.2675], ["O", "4e", -0.0031, 0.5067, 0.3631], ["O", "4e", 0.0606, 0.1709, 0.7036], ["O", "4e", 0.0708, 0.0855, 0.4049], ["O", "4e", 0.2992, 0.5528, 0.3208], ["O", "4e", 0.3221, 0.7235, 0.6735], ["O", "4e", 0.3641, 0.1808, 0.0845], ["O", "4e", 0.4833, 0.5368, 0.1609]], "relaxed_in": "r²SCAN", "starting_structure": "a measured one from the Crystallography Open Database"}, "values": {"refractive_index_at_long_wavelengths": 1.69, "electronic_permittivity": 2.87, "refractive_index_at_589_nm": 1.72, "refractive_index_at_589_nm_by_polarisation": {"at 11° from a": 1.68, "at 41° from c": 1.74, "along b": 1.74}, "birefringence_at_long_wavelengths": 0.054, "birefringence_at_589_nm": 0.058, "abbe_number": 33, "onset_of_direct_absorption_at_1_per_μm_eV": 4.26, "onset_above_band_gap_eV": 0.46, "onset_of_direct_absorption_at_10_per_μm_eV": 4.86, "direct_absorption_at_589_nm_per_μm": 0, "efficiency_of_an_ideal_solar_cell_0.5_μm_thick_by_direct_absorption_percent": 0.0}, "ground_state": {"method": "r²SCAN", "program": "dft", "energy_above_hull_meV_per_atom": 0, "magnetic_order": "none"}, "notes_on_the_results": {"notes": ["Every transition is moved up by 1.12 eV, which makes the least direct gap 3.82 eV, as in HSE06. The band gap in HSE06 is 3.79 eV, and without phonons nothing is absorbed between the two.", "The transition across r²SCAN's least direct gap, at Γ, is forbidden or nearly so: its Kane energy 2|p|²/m is under 0.01 eV. The first transition at that point whose mean Kane energy is 1 eV or more lies 1.47 eV higher.", "Direct absorption that is under 1 per μm, but can still matter in a thick piece, begins at the least direct gap of 3.82 eV.", "Some polarisation reaches 1 per μm at 4.20 eV, and at 4.48 eV all of them do, a spread of 0.28 eV. The first polarisation lies at 4° from c and the last nearly perpendicular to the bc plane, 77° apart.", "Up to 11 eV, the mean ε₂, smoothed by 0.1 eV, has a peak of 1.9 at 5.9 eV."]}, "run_times": {"this_property": ["HSE06 single point with band energies (44 atoms, 20 k-points, bands at 7 k-points): 42 s on 32 vCPUs (AMD EPYC).", "r²SCAN single point with independent-particle optics (44 atoms, 36 k-points, 257 bands, k·p interpolation between the k-points): 53 s on 16 vCPUs (AMD EPYC).", "r²SCAN single point with independent-particle optics (44 atoms, 36 k-points, 1 k-point for the optics, 67 empty bands): 22 s on 16 vCPUs (AMD EPYC).", "Together these used 42 vCPU-minutes."]}}